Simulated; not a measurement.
{"formula": "Rb2Cu3RhF12", "space_group": "R-3m", "property": "magnetic ground state among collinear orders", "method": {"name": "r²SCAN", "program": "dft", "known_error": "On oxides and halides that come out as metals without a U in our tests, it told rightly whether a magnet has a net moment or is an antiferromagnet in 25 of 44, and gave moments to 32 of 38 that have no magnetic order. Its competing phases and elements may have used any of our builds. Put on one zero, their energies agreed within 0.13 meV per atom in nine of ten, but about one magnetic run in fifty ended in another state."}, "notes": ["The moments are spins alone, and a site's is that within a sphere whose radius is about 0.4 of its atom's shortest bond. That holds only a third to three quarters of a 4d or 5d ion's spin.", "A label such as F1 counts that element's sites, in the structure's order.", "Without a U, r²SCAN can turn an insulating oxide or halide with moments into a metal.", "r²SCAN can give a metal moments that are too large, or that the real one lacks, and can choose the wrong order."], "caution": "Some of these results are doubtful; see the notes after them.", "structure": {"cell": {"a": 7.016, "c": 19.173}, "sites": [["Rb", "6c", 0, 0, 0.3867], ["Cu", "9d", 0.5, 0, 0.5], ["Rh", "3a", 0, 0, 0], ["F", "18h", 0.1318, 0.8682, 0.1877], ["F", "18h", 0.1343, 0.8657, 0.9452]], "relaxed_in": "r²SCAN", "starting_structure": "a calculated one from the Alexandria database"}, "values": {"magnetic_order": "ferrimagnetic", "kind_of_order_is_decided_in_this_method": false, "net_moment_μB_per_formula_unit": 1.81, "magnetisation_T": 0.077, "site_moments_μB": {"Cu": [0.86, -0.78], "Rh": 0.32, "F1": [0.12, 0.01], "F2": [0.05, -0.01]}, "spin_polarisation_at_fermi_level_percent": -6, "list_of_orders": [{"order": "spins opposed in 2/3 of the Cu–Cu pairs at 3.51 Å, 1/3 of the Cu–Rh pairs at 3.78 Å and 1/3 of the Cu–Cu pairs at 6.07 Å", "energy_meV_per_magnetic_atom": -9.6}, {"order": "the ground state's order (spins opposed in 2/3 of the Cu–Cu pairs at 3.51 Å, 1/3 of the Cu–Rh pairs at 3.78 Å and 2/3 of the Cu–Cu pairs at 6.07 Å)", "energy_meV_per_magnetic_atom": -8.2}, {"order": "spins opposed in 1/3 of the Cu–Cu pairs at 3.51 Å, 1/6 of the Cu–Rh pairs at 3.78 Å and 2/3 of the Cu–Cu pairs at 6.07 Å", "energy_meV_per_magnetic_atom": -5.6}, {"order": "parallel spins", "energy_meV_per_magnetic_atom": 0}]}, "ground_state": {"method": "r²SCAN", "program": "dft", "energy_above_hull_meV_per_atom": 11}, "notes_on_the_results": {"notes": ["By their coarse meshes of k-points, the list's energies can be several meV off.", "The polarisation is averaged over about 0.1 eV, and is negative since it favours the minority spin.", "The magnetic order is undecided, since the lowest states are too close to rank with confidence. One of them has opposed spins and no net moment, and the values are for another. Spins are opposed in 2/3 of the Cu–Cu pairs at 3.51 Å and in 1/3 of the Cu–Rh pairs at 3.78 Å.", "This is the lowest state found from ten collinear starts. The list's distances and energies, per Cu or Rh atom, are from rougher runs with fewer k-points, on the structure relaxed from parallel spins. With the two compared states relaxed and with the full k-points, this state lies 13.2 meV per Cu or Rh atom below parallel spins. The order that is lowest in the list ends 0.4 meV per Cu or Rh atom above this one. The list leaves out further states, from +4.8 up.", "In its magnetic order, a distortion strains the crystal by up to 0.6% and shifts atoms by up to 0.06 Å, which is averaged out in the structure that is given. Before that averaging, 2/3 of Cu has 6 F (2 at 1.89, 2 at 1.90 and 2 at 2.16 Å) and 1/3 has 6 F (4 at 1.89 and 2 at 2.23 Å); Rh has 6 F (4 at 1.93 and 2 at 1.96 Å).", "The ground state's Fermi level lies about 0.2 eV below a gap of about 0.6 eV, with 1 hole between them for every 18 atoms. The majority spin has a gap of 1.37 eV, with the Fermi level within 0.05 eV of its lower edge.", "The ground state leaves out spin–orbit coupling, which is strong on Rh, and can change or remove the moments, and with them the order and any gap."]}}